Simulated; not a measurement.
{"formula": "Mo3NiB3", "space_group": "Cmcm", "property": "electron–phonon coupling and superconductivity", "method": {"name": "Harmonic phonons and their coupling to the electrons by linear response in r²SCAN, without spin–orbit coupling, and then the isotropic Eliashberg equations, with an assumed μ* of 0.13, the conventional value (arXiv:cond-mat/9604124), which we take at the phonons' root mean square energy", "program": "dft", "known_error": "In our tests on 39 superconductors it gave 0.3 to 5.5 times the measured transition temperature, and typically 1.3 times, on 20 its λ was typically 1.5 times the value inferred from experiment, and a few metals that hardly superconduct, or don't, got transitions of up to 12 K."}, "notes": ["The mesh of phonons stands for a supercell 13 Å wide. The electrons' smearing of 0.4 eV, with which the phonons were calculated, can hide a weak charge-density wave. For the sums over the Fermi surface, the phonons and their coupling were interpolated onto a much denser mesh.", "A transition temperature of zero means that none was found down to 0.1 K.", "Our own script gets the gap at 0 K, which is Δ and not 2Δ, from the isotropic transition by Mitrović's fit, the coherence length from that gap, and the penetration depth from λ and the plasma energy, as means over directions for a crystal without defects."], "caution": "Some of these results are doubtful; see the notes after them.", "values": {"electron_phonon_coupling_lambda": 0.35, "lambda_by_the_element_that_moves": {"Mo": 0.2, "Ni": 0.06, "B": 0.09}, "three_lowest_branches_share_of_lambda_percent": 9, "most_strongly_coupled_share_of_the_zone_that_gives_half_of_lambda_percent": 41, "superconducting_temperature_K": 0.18, "superconducting_temperature_at_other_mu_star_K": {"0.10": 0.59, "0.16": 0}, "superconducting_temperature_anisotropic_K": 0.22, "superconducting_temperature_by_mcmillans_formula_K": 0.2, "superconducting_temperature_by_allen_and_dynes_formula_K": 0.21, "superconducting_gap_meV": 0.028, "london_penetration_depth_nm": 59, "coherence_length_nm": 2300, "sommerfeld_coefficient_with_phonon_enhancement_mJ_per_K2_per_mol_of_formula_units": 7.9, "states_of_both_spins_at_fermi_level_per_eV_per_atom": 0.36, "plasma_energy_eV": 3.9, "root_mean_square_fermi_speed_1e6_m_per_s": 0.41, "coupling_weighted_logarithmic_mean_phonon_energy_meV": 32, "coupling_weighted_root_mean_square_phonon_energy_meV": 41, "lambda_times_mean_square_phonon_energy_meV2": 580, "phonon_energy_below_which_half_of_lambda_lies_meV": 27, "highest_phonon_energy_meV": 84}, "structure": {"cell": {"a": 3.177, "b": 8.41, "c": 10.73}, "sites": [["Mo", "4c", 0, 0.0006, 0.25], ["Mo", "8f", 0, 0.287, 0.1086], ["Ni", "4a", 0, 0, 0], ["B", "4c", 0, 0.7065, 0.25], ["B", "8f", 0, 0.4122, 0.6039]], "relaxed_in": "r²SCAN", "starting_structure": "a calculated one from the Materials Project"}, "ground_state": {"method": "r²SCAN", "program": "dft", "energy_above_hull_meV_per_atom": 0, "magnetic_order": "none"}, "notes_on_the_results": {"notes": ["The anisotropic transition temperature is from equations that let the gap vary over the Fermi surface, and follow the density of states away from the Fermi level. At a quarter of that temperature, the middle 90% of the states at the Fermi level have gaps of 0.024 to 0.041 meV, a spread of 52% of their mean. With a transition under 1 K, that spread is unsure, and isn't among the values.", "With an eighth of the points on the mesh for the Fermi surface, λ comes out within 1%, and the transition within 0.1 K. The full mesh's density of states is within 3% of the converged one. The phonons' own mesh wasn't refined. At q = (0, 0, 0.5), q = (0, 1, 0.5) and q = (0.5, 0.5, 0) in the reciprocal axes of the cell that is given, where a distortion would double the primitive cell, the phonons are merely interpolated, so an instability there could be missed."]}, "run_times": {"this_property": ["r²SCAN single point, 2 runs (14 atoms): 11 s (80 k-points) and 14 s (648 k-points) on 4 vCPUs.", "r²SCAN relaxation (14 atoms, 288 k-points, 3 steps): 22 s on 4 vCPUs (Intel Xeon 6975P-C).", "r²SCAN DFPT electron–phonon coupling with its ground state, Boltzmann resistivity and Eliashberg equations (14 atoms, 324 k-points, 12-point q-mesh, 6,144-point fine k- and q-mesh): 9.1 h on 60 vCPUs (Intel Xeon).", "Together these used 547 vCPU-hours."]}}